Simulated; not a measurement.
{"formula": "SeS", "space_group": "C2", "property": "piezoelectric response", "method": {"name": "r²SCAN+rVV10, from the Berry phases and stresses of strained cells, the Born charges and the vibrations at Γ, at 0 K, with the response to a field in r²SCAN", "program": "dft", "known_error": "In our tests of r²SCAN on three crystals like wurtzite, d₃₃ was 2 to 20% from the measured one, and a soft crystal's coefficients, or those whose electrons' and atoms' parts largely cancel, can be much further off."}, "notes": ["The coefficients are the independent ones of one domain, in Voigt's notation, with x along a and y in the plane of a and b. e is for a held strain, and d for a free crystal. Both change sign in the inverted crystal.", "The remaining notes are on the crystal's structure and ground state.", "The gap in r²SCAN+rVV10 is typically 20 to 30% too narrow, by our tests."], "values": {"largest_longitudinal_e_C_per_m2": 0.27, "largest_longitudinal_d_pC_per_N": 17.6, "largest_shear_d_pC_per_N": 32.7, "size_of_hydrostatic_d_pC_per_N": 4.1, "largest_longitudinal_g_mV_m_per_N": 269, "largest_thickness_coupling_k2_percent": 4.8, "largest_shear_thickness_coupling_k2_percent": 7.5, "largest_clamped_film_e31f_C_per_m2": 0.2, "largest_harvesting_figure_GPa": 0.69, "e_C_per_m2": {"e14": -0.17, "e16": -0.01, "e21": 0.04, "e22": -0.11, "e23": -0.1, "e25": -0.13, "e34": -0.13, "e36": -0.12}, "d_pC_per_N": {"d14": -12.9, "d16": -2.9, "d21": 1.1, "d22": -1.6, "d23": -3.6, "d25": -32.4, "d34": -9.2, "d36": -29.0}, "elastic_constants_GPa": {"C11": 34.9, "C12": 2.4, "C13": -1.0, "C22": 18.5, "C23": 16.3, "C33": 26.8, "C44": 13.3, "C55": 4.1, "C66": 4.2, "C15": 0.0, "C25": 0.8, "C35": -0.7, "C46": 0.1}}, "structure": {"cell": {"a": 5.407, "b": 8.288, "c": 4.858, "beta": 94.71}, "sites": [["Se", "4c", 0.1917, 0, 0.4232], ["S", "4c", 0.171, 0.7974, 0.0883]], "relaxed_in": "r²SCAN+rVV10", "starting_structure": "a calculated one from the Alexandria database"}, "ground_state": {"method": "r²SCAN+rVV10", "program": "dft", "energy_above_hull_meV_per_atom": 46, "magnetic_order": "none"}, "notes_on_the_results": {"notes": ["The longitudinal e is largest in size along (x, y, z) = (0.43, 0.64, 0.64), at −0.27 C/m². Of that, −0.15 comes from the electrons with the atoms held, and −0.12 from the atoms' shifts, to which the vibration at 539 cm⁻¹ (100% S, by kinetic energy) gives −0.08.", "A plate's most nearly longitudinal thickness vibration has a coupling k² of up to 4.8%, with the plate's normal along (x, y, z) = (0.60, 0.64, 0.48). Along it, the static permittivity with the cell held is 6.5, and the stiffness against stretching is 22 GPa. A shear thickness vibration's k² is up to 7.5%, with the normal along (x, y, z) = (0.75, 0.00, 0.66). Its motion is along (x, y, z) = (0.00, 1.00, 0.00), with an e of 0.21 C/m² in size and a stiffness at zero field of 8.2 GPa. The static permittivity along that normal is 7.3.", "In a film that its substrate holds in the plane, the transverse coefficient e₃₁,f, which is the charge on its faces for a stretch in the plane, is up to 0.20 C/m² in size, with the film's normal along (x, y, z) = (0.31, 0.75, 0.58). With that normal, e₃₁,f is +0.20 C/m² for a stretch along (x, y, z) = (0.93, −0.10, −0.36), against +0.07 for one across that. Of the +0.20, +0.01 comes from the electrons with the atoms held, and +0.19 from the atoms' shifts, to which the vibration at 195 cm⁻¹ (76% S and 24% Se, by kinetic energy) gives +0.13. The harvesting figure e₃₁,f²/ε is up to 0.69 GPa, with the normal along (x, y, z) = (0.91, 0.29, 0.29), where the film's relative permittivity is 6.6.", "In size, the largest longitudinal d is 17.6 pC/N, along (x, y, z) = (0.53, 0.59, 0.61). The largest voltage coefficient g of a plate with electrodes on its faces, which is d over the free crystal's permittivity, both along its normal, is 269 mV m/N, along (x, y, z) = (0.55, 0.63, 0.55). The largest shear coefficient of any cut is 32.7 pC/N in size, with the field along b, and the shear in the plane normal to the field. The hydrostatic coefficient, which is the polarisation that an equal pressure on all sides gives, is 4.1 pC/N in size. For a field along the polar axis, in whichever sense gives the larger result, the least of the three principal strain coefficients is −15.1 pC/N."]}, "run_times": {"this_property": ["r²SCAN+rVV10 finite-difference Γ-point phonons with their ground state (4 atoms, 150 k-points): 40 s on 16 vCPUs (AMD EPYC).", "r²SCAN DFPT permittivity and Born charges with their ground state (4 atoms, 150 k-points, further k-points of its own for the field's response): 18 s on 16 vCPUs (AMD EPYC).", "r²SCAN+rVV10 single point with Berry-phase polarisation, 9 runs (4 atoms, 7×7×7 k-mesh): 32 to 52 s each on 4 vCPUs (AMD EPYC), summing to 6.2 min.", "Together these used 40 vCPU-minutes."]}}